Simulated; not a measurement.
{"formula": "Cr3Pd12Zn", "space_group": "P4/mmm", "property": "electric field gradients and quadrupole couplings", "method": {"name": "r²SCAN", "program": "our DFT code", "known_error": "In our tests on 74 crystals, none a known magnet or with a U, 83 quadrupole couplings lay typically 10% from the measured ones, but small ones can be far off, and in four salts with nearly degenerate d orbitals Fe's Mössbauer splittings were mostly 1.6 to 3 times too large."}, "notes": ["The gradients are for atoms at rest. Vzz is the tensor's principal value of largest size. A coupling is the size of eQVzz/h, for the isotope's tabulated quadrupole moment Q (Stone, IAEA, INDC(NDS)-0833, 2021). A site's number counts its element's sites in the structure's order.", "The gradients are those of the magnetic state, whose order, uneven filling of the orbitals or slight distortion can give a site a gradient or an asymmetry that the structure's symmetry forbids. Where it makes a site's atoms differ, the largest is given. An NQR line leaves out the hyperfine field of that order, which would split it.", "The remaining notes are on the crystal's structure and ground state.", "r²SCAN puts the magnetic metals Cr, Fe and Co too low in energy beside many of their compounds, so one that has been made can seem unstable, most of all where that element is among its competing phases.", "r²SCAN can give a metal moments that are too large, or that the real one lacks, and can choose the wrong order."], "caution": "Some of these results are doubtful; see the notes after them.", "structure": {"cell": {"a": 3.89, "c": 15.512}, "sites": [["Cr", "1a", 0, 0, 0], ["Cr", "2g", 0, 0, 0.2508], ["Pd", "1c", 0.5, 0.5, 0], ["Pd", "1d", 0.5, 0.5, 0.5], ["Pd", "2h", 0.5, 0.5, 0.2504], ["Pd", "4i", 0, 0.5, 0.1256], ["Pd", "4i", 0, 0.5, 0.3754], ["Zn", "1b", 0, 0, 0.5]], "relaxed_in": "r²SCAN", "starting_structure": "a calculated one from the Alexandria database"}, "values": {"sites": {"Cr1": {"Vzz_1e21_V_per_m2": null}, "Cr2": {"Vzz_1e21_V_per_m2": 0.62, "asymmetry": 0.0, "isotope": "53Cr", "quadrupole_coupling_size_MHz": 2.25, "highest_NQR_line_MHz": 1.12}, "Pd1": {"Vzz_1e21_V_per_m2": -3.98, "asymmetry": 0.0, "isotope": "105Pd", "quadrupole_coupling_size_MHz": 63.5, "highest_NQR_line_MHz": 19.1}, "Pd2": {"Vzz_1e21_V_per_m2": -1.72, "asymmetry": 0.0, "isotope": "105Pd", "quadrupole_coupling_size_MHz": 27.4, "highest_NQR_line_MHz": 8.22}, "Pd3": {"Vzz_1e21_V_per_m2": -4.08, "asymmetry": 0.0, "isotope": "105Pd", "quadrupole_coupling_size_MHz": 65.2, "highest_NQR_line_MHz": 19.6}, "Pd4": {"Vzz_1e21_V_per_m2": -3.85, "asymmetry": 0.05, "isotope": "105Pd", "quadrupole_coupling_size_MHz": 61.5, "highest_NQR_line_MHz": 18.4}, "Pd5": {"Vzz_1e21_V_per_m2": -2.89, "asymmetry": 0.15, "isotope": "105Pd", "quadrupole_coupling_size_MHz": 46.2, "highest_NQR_line_MHz": 13.8}, "Zn": {"Vzz_1e21_V_per_m2": 0.24, "asymmetry": 0.0, "Vzz_axis": "along c", "isotope": "67Zn", "quadrupole_coupling_size_MHz": 0.707, "highest_NQR_line_MHz": 0.212}}}, "ground_state": {"method": "r²SCAN", "program": "our DFT code", "energy_above_hull_meV_per_atom": 7, "magnetic_order": "antiferromagnetic"}, "notes_on_the_results": {"notes": ["In 10²¹ V/m², Vzz comes out as −0.26 (asymmetry 0.00) at Cr1. That isn't given as a value, since it changes much with the k-points.", "The gradient at Pd1, Pd2, Pd3, Pd4 and Pd5 is what is left of large parts that cancel. In our repeats of gradients over 0.3 × 10²¹ V/m² that passed our other checks, our DFT code's and VASP's sizes differed by over a quarter at 3 of 36 sites of Pd and 12 of 55 of Pt.", "At Cr2, Pd1, Pd2, Pd3, Pd4 and Pd5, a coarser mesh of k-points may change the gradient by up to a quarter, or by 0.04 × 10²¹ V/m² where it is small."]}, "run_times": {"this_property": ["Our DFT code, r²SCAN single point with electric field gradients, 2 runs (32 atoms, spin-polarised): 58 s (128 k-points) and 3.4 min (256 k-points) on 16 vCPUs."]}}